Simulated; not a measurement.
{"formula": "Cd2Br3Cl", "space_group": "Pm", "property": "effective masses", "method": {"name": "r²SCAN+rVV10 without spin–orbit coupling or phonons, as the bare bands' conductivity masses, averaged over each edge's carriers at 300 K", "program": "The DFT code and BoltzTraP2 26.3.1", "known_error": "In our tests against HSE06 with spin–orbit coupling, r²SCAN's mean masses were 8% off for the electrons of 12 semiconductors and 13% off for the holes of nine, which were mostly too light."}, "notes": ["The layers lie in the ab plane.", "A carrier's mass is the harmonic mean over directions.", "The distance to the next band is the least at one k-point, among the states within 0.1 eV of the edge.", "Coordinates of k are in the reciprocal axes of the conventional cell.", "The remaining notes are on the crystal's structure and ground state.", "The gap of a halide in r²SCAN+rVV10 is typically 25 to 35% too narrow, by our tests."], "structure": {"cell": {"a": 6.824, "b": 3.946, "c": 6.606, "beta": 110.02}, "sites": [["Cd", "1a", 0, 0, 0], ["Cd", "1b", 0.4959, 0.5, 0.9986], ["Br", "1a", 0.247, 0, 0.7434], ["Br", "1a", 0.7487, 0, 0.2522], ["Br", "1b", 0.7468, 0.5, 0.7459], ["Cl", "1b", 0.2395, 0.5, 0.2255]], "relaxed_in": "r²SCAN+rVV10", "starting_structure": "a calculated one from the Open Quantum Materials Database"}, "values": {"electron_mass_mₑ": 0.32, "electron_masses_by_direction_mₑ": {"at 3° from the normal to the ab plane": 0.33, "across that direction": 0.31}, "electron_mass_within_layers_mₑ": 0.31, "electron_density_of_states_mass_mₑ": 0.31, "effective_density_of_conduction_states_at_300_K_per_cm3": 4.3e+18, "conduction_bottom_at": "Γ", "distance_to_the_next_conduction_band_eV": 0.57, "hole_mass_mₑ": 1.9, "hole_masses_by_direction_mₑ": {"at 14° from the normal to the ab plane": 1.1, "along b": 2.8, "at 14° from a": 3.4}, "hole_mass_within_layers_mₑ": 2.9, "hole_density_of_states_mass_mₑ": 5.1, "effective_density_of_valence_states_at_300_K_per_cm3": 2.9e+20, "valence_top_at": "zone-boundary point k = (0.5, 0.5, −0.5)", "distance_to_the_next_valence_band_eV": 0.0}, "ground_state": {"method": "r²SCAN+rVV10", "program": "dft", "energy_above_hull_meV_per_atom": 3, "magnetic_order": "none"}, "run_times": {"this_property": ["r²SCAN+rVV10 single point with band energies (6 atoms, 54 k-points, bands at 99 k-points): 22 s on 4 vCPUs (Intel Xeon).", "r²SCAN+rVV10 single point with band energies, 4 runs (6 atoms, 54 k-points): from 5 s (bands at 292 k-points) to 11 s (bands at 320 k-points) on 16 vCPUs, summing to 36 s.", "BoltzTraP2, band interpolation and Boltzmann transport (6 atoms, 6 bands, 615 irreducible k-points): 10 s on 4 vCPUs (AMD EPYC).", "Together these used 12 vCPU-minutes."]}}